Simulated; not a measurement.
{"title": "The residual resistivity of Mo2N (fcc metal with ordered N in half of its octahedral holes) with vacancies on sites of N, 6.2 for each 100 of all its sites, which is 19% of its N sites", "composition, at.%": {"Mo": 71.1, "N": 28.9}, "the perfect crystal": "Mo2N (fcc metal with ordered N in half of its octahedral holes), I4_1/amd (141)", "series": ["The residual resistivity of Mo2N (fcc metal with ordered N in half of its octahedral holes) with vacancies on sites of N", "The residual resistivity of Mo2N (fcc metal with ordered N in half of its octahedral holes) with defects, about 6 for each 100 of all the crystal's sites", "The residual resistivity of nitrides with vacancies on sites of N, about 6 for each 100 of all the crystal's sites"], "method": "The Kubo–Greenwood formula, summed by our own script on the levels and velocities of plane-wave PAW DFT in VASP 6.6.1, in r²SCAN, PBEsol and LDA, all on structures that PBEsol relaxed at 520 eV on 2×2×2 k-points. Each method has one self-consistent run on each cell, on 8 other inequivalent k-points, at 400 eV, with a Gaussian smearing of 0.1 eV and the PBE PAW datasets N and Mo. The runs have no spin, and no moments were tried. A periodic cell conducts perfectly by itself, so each one's conductivity, as a mean over directions, was summed with an added scattering rate η of 0.1 to 0.5 eV (a Lorentzian's half width), and fitted to 1/(ρ + aη) + cη. The result is the cells' mean ρ, and the extrapolation is our own. The atoms are at rest, so it leaves out phonons, as well as grain boundaries, surfaces, spin–orbit coupling and localisation beyond the cell.", "structures found by": "Three supercells of different shapes each had 128 Mo and 64 N sites. In each, 12 random N atoms were taken out. Each cell was shaken and relaxed on the learned potential PET-MAD, and PBEsol then relaxed its atoms and its cell. The disorder is frozen in, and wasn't annealed. We didn't calculate whether the crystal would hold so much, or would hold it in this form, so a real film may instead have other defects, clusters or a second phase.", "our tests": "We compared about 680 of our results with about 3 defects for each 100 sites, in PBEsol, with the dilute limit by another method and program, which they needn't match exactly. In hosts with ample carriers, about 530 defects with no spin gave a median of 0.99 times that limit, with four fifths between 0.78 and 1.22 times, and all between 0.3 and 2.5. Another 70 weak scatterers, whose limit is under 5 µΩ·cm, gave 0.8 to 2.3 times, and 34 that were run with spin 0.2 to 1.9. In semimetals and other hosts with few carriers, 46 gave 0.1 to 3.3 times. That leaves out the cases that we call unresolved and ten whose guests lay in another place, and no larger amount was compared. The functionals share these errors, so their spread is no bound on them.", "lab check": "This method narrowly passed its lab check on crystals. r²SCAN (or PBEsol, for three with moments) was off by a factor of 1.32 on average, where our limit for passing is 1.35, against the measured residual resistivities of 21 crystals with 2 to 26% of vacancies or solutes. It gave 0.6 to 1.3 times the measured value, but 3.5 times for one nitride whose perfect crystal is unstable. It put in the right order all ten pairs that differ only in amount, and whose measured values differ by over 20%. None had interstitials or exchanged atoms, and none was of NiAl, TiN, Ru, Mo, Rh or Ir.", "doubts": ["Some of these results are doubtful; see the notes after them."], "results": {"r²SCAN": {"the residual resistivity, in µΩ·cm": 70.7, "the same from each cell alone, µΩ·cm": [74.8, 67.7, 69.4], "the same from η of 0.2 to 0.6 eV, µΩ·cm": 75.2, "the same for the perfect crystal, which should give zero, µΩ·cm": 6.6, "states at the Fermi level, per eV and atom": 0.52, "the perfect crystal's states there": 0.51}, "PBEsol": {"the residual resistivity, in µΩ·cm": 68.0, "the same from each cell alone, µΩ·cm": [72.7, 63.9, 67.6], "the same from η of 0.2 to 0.6 eV, µΩ·cm": 72.7, "the same for the perfect crystal, which should give zero, µΩ·cm": 7.0, "states at the Fermi level, per eV and atom": 0.56, "the perfect crystal's states there": 0.54}, "LDA": {"the residual resistivity, in µΩ·cm": 67.7, "the same from each cell alone, µΩ·cm": [72.5, 63.5, 67.1], "the same from η of 0.2 to 0.6 eV, µΩ·cm": 72.4, "the same for the perfect crystal, which should give zero, µΩ·cm": 7.0, "states at the Fermi level, per eV and atom": 0.56, "the perfect crystal's states there": 0.54}}, "the methods' range, as % of their mean": 4, "the resistivity over the number of defects for each 100 of all the sites, µΩ·cm": {"r²SCAN": 11, "PBEsol": 11, "LDA": 11}, "each element's rough share of the states at the Fermi level within the atoms' spheres, in r²SCAN, %": {"Mo": 97, "N": 3}, "the relaxed cells, in PBEsol": {"density, g/cm³": 9.76, "the perfect crystal's density, g/cm³": 9.58, "swelling over the perfect crystal with as many sites, % by volume (unsure by 0.5 points or more)": -3.1, "the largest principal strain of any cell against the perfect crystal, at equal volumes, % (unsure by up to 2 points)": 2.1, "rms move of the atoms from their sites, Å": 0.08, "shortest and typical distance from an atom of the first element to the nearest of the second, Å": {"N–N": [2.77, 2.83], "N–Mo": [2.05, 2.08], "Mo–Mo": [2.64, 2.71]}}, "the first cell": {"vectors, Å": [[-6.27, -10.46, -3.952], [10.459, -6.285, -3.942], [2.103, -6.279, 11.847]], "atoms, Å": [["N", 2.07, -14.66, -3.95], ["N", 2.09, -12.52, -2.03], ["N", 2.13, -16.73, 5.92], ["N", 4.16, -14.7, 2.0], ["N", 6.26, -14.65, -3.92], ["N", 6.29, -12.56, -1.98], ["N", 6.25, -18.83, 3.93], ["N", -4.17, -12.56, 0.06], ["N", 6.27, -16.77, -1.99], ["N", -2.09, -10.47, -3.9], ["N", -2.02, -8.37, -1.99], ["N", -2.08, -14.66, 3.9], ["N", -2.11, -12.58, 5.92], ["N", 0.02, -10.43, 1.99], ["N", 2.09, -10.48, -3.95], ["N", 2.09, -14.69, 3.9], ["N", 4.14, -12.58, 0.02], ["N", 4.17, -10.47, 2.0], ["N", 6.27, -10.43, -3.9], ["N", 6.21, -8.36, -1.93], ["N", 6.28, -14.66, 3.92], ["N", 6.26, -12.6, 5.93], ["N", 8.39, -12.54, 0.06], ["N", 8.4, -10.45, 1.99], ["N", -2.11, -10.47, 3.93], ["N", 8.36, -14.64, 2.0], ["N", 0.01, -8.39, 0.01], ["N", 0.03, -12.56, 7.93], ["N", 0.0, -10.47, 9.88], ["N", 2.09, -10.49, 3.9], ["N", 2.11, -8.38, 5.94], ["N", 4.2, -8.35, 0.04], ["N", 4.16, -6.28, 1.93], ["N", 4.23, -12.57, 7.88], ["N", 2.09, -4.22, -1.99], ["N", 6.34, -10.43, 3.98], ["N", 6.31, -8.37, 5.92], ["N", 8.38, -8.36, 0.11], ["N", 2.09, -16.74, -2.0], ["N", 6.28, -4.18, -1.93], ["N", 0.01, -4.19, -0.03], ["N", -0.01, -2.11, 1.9], ["N", 0.01, -8.33, 7.91], ["N", 10.49, -12.53, 5.96], ["N", 2.11, -6.27, 3.97], ["N", 2.1, -4.19, 5.9], ["N", 4.2, -4.19, -0.01], ["N", -2.08, -12.54, -2.04], ["N", 4.26, -8.35, 7.85], ["N", 0.01, -14.64, 2.01], ["N", 12.53, -12.56, 7.9], ["N", 4.2, -14.62, -5.95], ["Mo", 2.08, -14.65, -1.83], ["Mo", 4.17, -14.65, -3.83], ["Mo", 4.19, -14.69, -0.07], ["Mo", 2.08, -14.68, 1.77], ["Mo", 2.12, -18.83, 5.8], ["Mo", 4.19, -18.84, 3.89], ["Mo", 2.12, -12.56, -4.12], ["Mo", 0.0, -12.55, -1.92], ["Mo", 4.21, -16.77, 1.99], ["Mo", 6.23, -16.75, 0.09], ["Mo", 6.3, -16.75, 4.02], ["Mo", 4.25, -16.76, 5.81], ["Mo", 6.24, -14.66, -1.84], ["Mo", -2.09, -8.36, 0.1], ["Mo", -2.07, -8.37, 3.84], ["Mo", 6.26, -14.65, 1.82], ["Mo", 4.19, -12.51, -5.83], ["Mo", -2.08, -12.53, 8.0], ["Mo", 6.26, -12.55, -4.08], ["Mo", 4.18, -12.57, -2.06], ["Mo", -4.24, -12.56, 2.18], ["Mo", -2.06, -12.56, 0.07], ["Mo", -2.09, -12.56, 3.84], ["Mo", 6.22, -18.84, 1.84], ["Mo", -2.07, -10.46, -1.8], ["Mo", 0.01, -10.44, -3.82], ["Mo", 0.0, -10.49, -0.1], ["Mo", -2.08, -10.49, 1.85], ["Mo", -2.05, -14.69, 6.0], ["Mo", 0.02, -14.66, 4.13], ["Mo", 0.03, -14.65, 7.75], ["Mo", -4.16, -8.35, -2.07], ["Mo", -0.01, -12.54, 1.88], ["Mo", 2.04, -12.56, 0.07], ["Mo", 2.1, -12.57, 4.02], ["Mo", 0.05, -12.56, 5.84], ["Mo", 2.09, -10.4, -1.86], ["Mo", 4.18, -10.48, -4.03], ["Mo", 4.18, -10.46, -0.09], ["Mo", 2.09, -10.5, 1.8], ["Mo", 2.12, -14.61, 5.99], ["Mo", 4.19, -14.64, 4.1], ["Mo", 2.09, -8.38, -3.91], ["Mo", 0.09, -8.36, -2.09], ["Mo", 4.22, -12.56, 2.1], ["Mo", 6.27, -12.56, 0.1], ["Mo", 6.29, -12.55, 3.84], ["Mo", 4.12, -12.58, 5.81], ["Mo", 6.29, -10.46, -1.82], ["Mo", 8.38, -10.5, -3.82], ["Mo", 8.35, -10.46, -0.14], ["Mo", 6.28, -10.48, 1.89], ["Mo", 6.28, -14.7, 6.01], ["Mo", 8.37, -14.69, 4.1], ["Mo", 6.28, -8.33, -4.03], ["Mo", 4.12, -8.37, -2.05], ["Mo", 8.37, -12.55, 2.17], ["Mo", 0.01, -6.29, 3.87], ["Mo", 10.46, -12.49, 3.87], ["Mo", 8.37, -12.59, 6.02], ["Mo", -2.05, -10.46, 6.02], ["Mo", 0.01, -10.46, 4.1], ["Mo", 0.02, -10.46, 7.78], ["Mo", 8.34, -16.76, 5.85], ["Mo", 0.01, -8.3, 2.09], ["Mo", 2.09, -8.38, -0.05], ["Mo", 2.08, -8.36, 3.86], ["Mo", 0.0, -8.4, 5.82], ["Mo", -2.12, -6.28, -1.82], ["Mo", 2.12, -12.55, 7.81], ["Mo", 0.0, -6.28, 0.08], ["Mo", 8.41, -12.56, -2.03], ["Mo", 2.1, -10.5, 5.99], ["Mo", 4.2, -10.48, 4.09], ["Mo", 4.2, -10.47, 7.78], ["Mo", 2.11, -10.43, 9.73], ["Mo", 4.22, -8.36, 2.14], ["Mo", 6.3, -8.4, 0.15], ["Mo", 6.27, -8.32, 3.85], ["Mo", 4.2, -8.37, 5.76], ["Mo", 2.08, -6.35, -1.88], ["Mo", 6.33, -12.56, 8.0], ["Mo", 4.15, -6.28, -0.19], ["Mo", 2.03, -6.28, 1.88], ["Mo", 6.31, -10.48, 6.07], ["Mo", 8.45, -10.47, 4.09], ["Mo", 8.4, -10.47, 7.82], ["Mo", 4.2, -4.19, -2.13], ["Mo", 8.42, -8.37, 2.22], ["Mo", 10.45, -8.35, 0.06], ["Mo", 4.17, -18.85, 0.04], ["Mo", 2.1, -18.81, 1.95], ["Mo", 6.28, -6.29, -2.05], ["Mo", 10.41, -12.58, 8.02], ["Mo", 8.38, -6.27, -0.17], ["Mo", 6.27, -6.27, 2.06], ["Mo", 10.47, -10.47, 5.95], ["Mo", -4.18, -14.65, 4.05], ["Mo", 6.32, -20.93, 3.81], ["Mo", 2.09, -14.65, -6.07], ["Mo", 0.02, -4.23, 2.05], ["Mo", 2.1, -4.21, 0.12], ["Mo", 2.09, -4.19, 3.79], ["Mo", 10.48, -10.48, 2.11], ["Mo", 10.48, -14.65, 6.04], ["Mo", 2.12, -8.36, 8.02], ["Mo", 0.03, -2.08, -0.16], ["Mo", 8.37, -8.36, -1.99], ["Mo", 2.09, -6.27, 6.09], ["Mo", 4.24, -6.27, 4.01], ["Mo", -2.09, -16.74, 4.02], ["Mo", 2.15, -6.28, 9.78], ["Mo", 4.21, -4.18, 2.11], ["Mo", 0.01, -14.65, -3.76], ["Mo", 0.0, -14.65, -0.07], ["Mo", -2.07, -14.64, 1.79], ["Mo", 4.2, -8.35, 9.94], ["Mo", 6.37, -8.36, 8.01], ["Mo", -2.1, -12.55, -4.15], ["Mo", -4.18, -12.56, -2.04], ["Mo", 0.0, -16.74, 1.89], ["Mo", 2.09, -16.74, 0.09], ["Mo", 2.13, -16.81, 3.82], ["Mo", 0.03, -16.74, 5.85], ["Mo", 4.19, -16.74, -5.8], ["Mo", -4.17, -10.47, -4.04], ["Mo", -4.18, -10.46, -0.14], ["Mo", 4.19, -16.73, -1.89]]}, "notes_on_the_results": {"doubts": ["The perfect crystal should give zero, but gives 6.6 µΩ·cm in r²SCAN, 7.0 µΩ·cm in PBEsol and 7.0 µΩ·cm in LDA, as the fit can take low transitions between a crystal's own bands for scattering, and a distorted host may truly scatter. This value may be too high by about as much.", "Even with no defects, the shaken crystal's atoms ended 0.11 Å (rms) from the sites that another functional gave, so the host is unstable, or its structure depends on the functional. Its own distortion is in these values and in the perfect crystal's.", "Even the perfect crystal changed its shape by 3% as it relaxed, from the one that another functional gave, and so may no longer have the named structure."]}, "run_times": ["relaxations with the learned potential PET-MAD, and not DFT, 4 runs (180 to 192 atoms): 18 to 58 s each on 4 vCPUs (AMD EPYC, Intel Xeon).", "PBEsol relaxation, in VASP, 4 runs (180 to 192 atoms): 1,771 to 2,565 s each on 32 vCPUs (AMD EPYC, Intel Xeon).", "r²SCAN single point with optical matrix elements, in VASP, 6 runs (180 to 192 atoms): 1,246 to 2,831 s each on 32 vCPUs (AMD EPYC).", "PBEsol single point with optical matrix elements, in VASP, 6 runs (180 to 192 atoms): 1,121 to 1,588 s each on 32 vCPUs (AMD EPYC, Intel Xeon).", "LDA single point with optical matrix elements, in VASP, 6 runs (180 to 192 atoms): 1,102 to 2,023 s each on 32 vCPUs (AMD EPYC, Intel Xeon)."]}